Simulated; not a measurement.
{"formula": "Ni2AuSe3", "space_group": "P-3m1", "property": "relaxed structure and formation energy", "method": {"name": "r²SCAN", "program": "dft", "known_error": "On compounds other than oxides and halides in our tests, it missed measured formation enthalpies by 0.06 eV per atom and volumes by 1.6% on average. Its competing phases and elements may have used any of our builds. Put on one zero, their energies agreed within 0.13 meV per atom in nine of ten, but about one magnetic run in fifty ended in another state."}, "notes": ["A learned potential took the relaxation's first steps, and DFT finished it. No distortion of lower symmetry was looked for, except any that an order of spins or orbitals brings, so the crystal may be unstable against one.", "The values with spin–orbit coupling rest on a further run, with no atom moved. All the others leave it out.", "The hull is built from a list of measured and predicted phases of these elements, in the same method. Most of those were relaxed by a learned potential and then loosely by DFT, which in a few left the potential's cell as it was.", "In our tests the cohesive energies of 22 transition metals missed by 0.4 eV per atom on average, and a compound carries its elements' errors in proportion.", "The states at the Fermi level are averaged over about 0.1 eV.", "A label such as Ni1 counts that element's sites, in the structure's order.", "The formation energy is relative to ferromagnetic fcc Ni, fcc Au and trigonal Se.", "Our list of phases has no other structure of this formula, so none was compared."], "values": {"formation_energy_eV_per_atom": -0.242, "energy_above_hull_meV_per_atom": 59, "cohesive_energy_eV_per_atom": 3.63, "band_gap_eV": 0.0, "states_at_fermi_level_per_eV_per_atom": 0.24, "unenhanced_sommerfeld_coefficient_mJ_per_K2_per_mol_of_atoms": 0.57, "density_g_per_cm3": 8.51, "volume_Å3_per_atom": 17.93, "magnetic_order": "none", "formation_energy_with_spin_orbit_eV_per_atom": -0.232, "band_gap_with_spin_orbit_eV": 0.0, "states_at_fermi_level_with_spin_orbit_per_eV_per_atom": 0.26, "dimensions_of_bonding": 3, "is_polar": false, "nearest_neighbours_Å": {"Ni–Se": 2.31, "Ni–Au": 2.65}, "neighbours": {"Ni1": "6 Se at 2.43 Å [NiSe₆ octahedron, angles 82 to 98°]", "Ni2": "4 Se at 2.31 Å and 2 Au at 2.65 Å [NiSe₄ square, angles 87 to 93°]", "Au": "3 Ni at 2.65 Å and 3 Se at 2.89 Å", "Se": "3 Ni (2 at 2.31 and 1 at 2.43 Å) and 1 Au at 2.89 Å"}, "shortest_distances_of_other_pairs_Å": {"Ni–Ni": 3.51}, "lowest_mixture_of_other_formulas": [{"formula": "Ni3Se4", "space_group": "Fd-3m", "share_of_atoms": 0.778, "formation_energy_eV_per_atom": -0.368, "structure_is_from": "the Materials Project"}, {"formula": "AuSe", "space_group": "C2/m", "share_of_atoms": 0.111, "formation_energy_eV_per_atom": -0.132, "structure_is_from": "the Materials Project"}, {"formula": "Au", "share_of_atoms": 0.111}], "energy_above_that_mixture_meV_per_atom": 59}, "structure": {"cell": {"a": 7.025, "c": 5.034}, "sites": [["Ni", "1a", 0, 0, 0], ["Ni", "3e", 0.5, 0, 0], ["Au", "2d", "1/3", "2/3", 0.3402], ["Se", "6i", 0.1745, 0.8255, 0.7657]], "relaxed_in": "r²SCAN", "before_relaxation": {"source": "a calculated one from the Alexandria database", "space_group": "P-3m1", "cell": {"a": 7.102, "c": 5.041}, "sites": [["Ni", "1a", 0, 0, 0], ["Ni", "3e", 0.5, 0, 0], ["Au", "2d", "1/3", "2/3", 0.345], ["Se", "6i", 0.1746, 0.8254, 0.7662]]}}, "notes_on_the_results": {"notes": ["Through its 6 Se, Ni1 shares edges with 6 Ni, and corners with 6 Au. Through its 4 Se, Ni2 shares edges with 2 Ni and 2 Au, and corners with 4 Ni (Ni–Se–Ni 99°). Through its 3 Se, Au shares edges with 3 Ni, and corners with 3 Ni.", "No lower state came from starting with parallel or opposed spins.", "Its electrons could fill whole bands, but these overlap the next by at least 0.75 eV."]}, "run_times": {"relaxation_and_ground_state": ["The learned potential PET-OMat, first guess at the structure, which DFT may not use (12 atoms): 14 s on 4 vCPUs (Intel Xeon).", "r²SCAN single point, 10 runs (12 atoms): from 9 s (180 k-points, light settings) to 22 s (480 k-points) on 4 vCPUs, summing to 2.8 min.", "r²SCAN single point, 8 runs (spin-polarised, light settings): from 12 s (12 atoms, 175 k-points) to 48 s (24 atoms, 144 k-points) on 16 vCPUs, summing to 3.6 min.", "r²SCAN relaxation (12 atoms, 243 k-points, 5 steps): 13 s on 16 vCPUs (AMD EPYC).", "r²SCAN single point with band energies, 2 runs (12 atoms, 243 k-points): 13 s (bands at 142 k-points) and 41 s (bands at 450 k-points) on 16 vCPUs (Intel Xeon).", "r²SCAN single point with band energies, 2 runs (12 atoms, 243 k-points): 18 s (bands at 7 k-points) and 19 s (bands at 10 k-points) on 4 vCPUs (AMD EPYC).", "r²SCAN single point with density of states (12 atoms, 96 k-points, 768-point k-mesh for the density of states): 19 s on 16 vCPUs (Intel Xeon).", "r²SCAN+SOC single point with density of states (12 atoms, 96 k-points, 768-point k-mesh for the density of states): 28 s on 16 vCPUs (AMD EPYC).", "Together these used 1.7 vCPU-hours."]}}